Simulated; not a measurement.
{"material": "amorphous Si₇₆La₂₄ oxynitride with 48% N", "nominal_atomic_percent": {"La": 9.54, "N": 28.92, "O": 31.33, "Si": 30.21}, "how_its_cells_were_made": "The learned potential PET-MAD-S 1.6 cooled 6 melts of about 102 atoms (starting temperature 3800 to 4300 K) at 83 to 94 K/ps, with its pressure corrected to DFT's, to 45% of their starting temperature, and then to 300 K in a few ps. VASP, in r²SCAN+rVV10 without spin, then relaxed each glass's atoms and volume at 0 K. Springs kept the hot anions from pairing. So fast a quench leaves more disorder than a real glass has, and the composition may really crystallise or unmix.", "cell": "Number 6 of 6. One cell's values scatter about the glass's.", "atoms_in_the_cell": {"La": 10, "N": 30, "O": 32, "Si": 31}, "structure": {"method": "A learned potential's quench, last relaxed in r²SCAN+rVV10 by our DFT code.", "cubic_cell_side_angstrom": 11.106, "positions_angstrom": {"La": [[9.03, 0.66, 8.53], [0.34, 3.61, 10.07], [10.99, 0.93, 2.13], [1.69, 8.37, 6.46], [5.34, 0.27, 0.11], [3.81, 9.04, 3.54], [8.32, 9.38, 4.96], [5.43, 4.53, 1.78], [8.08, 5.5, 10.08], [9.97, 4.92, 6.59]], "N": [[7.01, 9.56, 0.86], [5.39, 3.59, 6.33], [9.41, 2.72, 3.15], [9.24, 0.62, 5.07], [7.15, 1.79, 7.49], [8.32, 7.61, 2.44], [0.93, 3.68, 7.4], [1.08, 6.19, 7.05], [7.23, 1.58, 10.08], [2.87, 4.63, 5.37], [10.56, 9.72, 6.44], [2.3, 2.17, 3.31], [6.71, 7.36, 9.34], [5.34, 9.51, 8.08], [2.57, 1.7, 6.33], [3.56, 5.01, 8.0], [0.88, 4.93, 3.54], [6.16, 10.41, 5.56], [1.52, 1.68, 9.1], [3.05, 7.8, 8.44], [8.3, 9.38, 7.99], [11.02, 8.09, 8.76], [6.28, 6.71, 0.78], [4.61, 2.15, 1.33], [1.56, 5.82, 9.81], [9.52, 10.02, 2.31], [5.08, 5.63, 4.27], [7.92, 3.63, 0.8], [6.25, 4.21, 8.98], [6.85, 1.87, 4.56]], "O": [[8.8, 3.39, 8.91], [10.05, 8.41, 0.17], [9.93, 5.09, 1.76], [9.67, 6.05, 4.18], [5.08, 8.03, 5.69], [5.95, 6.02, 6.94], [1.78, 0.32, 0.33], [1.02, 3.23, 1.25], [1.4, 10.05, 2.5], [4.27, 6.15, 10.32], [7.35, 6.92, 4.9], [4.66, 3.13, 3.79], [7.65, 4.94, 3.04], [1.53, 8.83, 0.06], [0.77, 0.45, 4.67], [2.39, 7.21, 4.24], [5.74, 8.23, 2.94], [8.36, 3.33, 5.66], [9.85, 1.73, 11.04], [0.2, 10.45, 9.7], [3.71, 9.94, 1.35], [4.68, 8.71, 10.46], [10.21, 5.54, 8.93], [3.03, 4.83, 2.57], [7.1, 10.69, 3.28], [9.45, 7.28, 6.7], [3.45, 9.85, 5.98], [7.86, 0.97, 1.41], [10.98, 7.44, 2.44], [3.03, 10.46, 9.34], [4.56, 0.54, 3.67], [11.01, 1.23, 7.04]], "Si": [[9.78, 8.41, 1.82], [7.94, 10.53, 1.87], [7.18, 2.8, 8.85], [1.37, 2.05, 7.46], [8.16, 6.38, 3.61], [6.11, 0.39, 4.32], [3.09, 6.23, 9.18], [0.15, 8.88, 10.27], [5.26, 4.69, 7.7], [1.73, 3.74, 2.57], [6.84, 8.74, 8.49], [4.51, 4.21, 5.01], [5.47, 7.24, 10.51], [3.91, 9.07, 9.05], [10.66, 0.19, 5.81], [4.05, 1.93, 2.86], [6.8, 2.64, 6.11], [5.0, 9.56, 6.38], [9.8, 8.6, 7.55], [10.76, 5.9, 2.93], [6.75, 8.08, 1.69], [2.0, 1.51, 4.85], [2.13, 9.98, 1.1], [1.66, 0.21, 9.79], [8.25, 2.05, 0.23], [8.59, 2.09, 4.49], [0.47, 6.43, 8.68], [2.16, 4.8, 6.96], [5.79, 6.59, 5.42], [2.44, 5.62, 4.04], [8.77, 3.96, 2.2]]}}, "density": {"method": "The volume that VASP's r²SCAN+rVV10 gave after the learned potential's quench.", "known_error": "It was 4% from the measured density (root mean square) in 45 oxide glasses and dense films.", "g_per_cm3": 3.87}, "thermal_conductivity": {"method": "Calculated by the harmonic theory of Allen and Feldman, in r²SCAN+rVV10 without spin, by our plane-wave PAW DFT code. That relaxed the cell's atoms again at its volume, to 0.003 eV/Å, and found its force constants by perturbation theory, at 500 eV and Γ. They were interpolated to 4×4×4 wavevectors, with the long-ranged forces of the Born charges. A mode's diffusivity sums its couplings to the others by the heat flux, and we gave that sum's delta function a Gaussian's standard deviation of 1.4 meV, which is four spacings of the lower half of the modes. The modes have Bose–Einstein statistics, and the structure is frozen at every temperature. Anharmonicity, the long free paths of sound waves, any electrons' heat and a film's interfaces are left out.", "known_error": "It usually reads low, and it failed its check on films. For about 55 bulk oxide glasses at room temperature, it gave a median 0.8 of the measured value, and 0.65 to 1.1 for eight in ten. About a quarter of those were measured as diffusivities, which we multiplied by our own heat capacities. For 19 oxide and nitride films the median was 0.8 too, but that range was 0.5 to 1.6, and it predicted the changes between one laboratory's films no better than assuming none. In–Zn and In–Ga–Zn oxides read 0.45 to 0.75, and no oxide of Hf or Zr could be checked. Other temperatures are nearly unchecked, and the cold values can be much lower still, as Si₃N₄'s was at 100 K.", "at_300_k_w_per_m_k": 0.748, "along_x_y_and_z_at_300_k_w_per_m_k": [0.77, 0.797, 0.676], "by_temperature_w_per_m_k": {"100 K": 0.341, "150 K": 0.491, "200 K": 0.602, "250 K": 0.685, "300 K": 0.748, "400 K": 0.833, "500 K": 0.886, "600 K": 0.92}}, "dielectric_response": {"method": "Perturbation theory in r²SCAN+rVV10 by our DFT code, on a shifted 2×2×2 mesh, with the ions' part from the harmonic modes at Γ. One soft mode can dominate that part in a cell.", "known_error": "These weren't themselves checked against measurements. In 356 oxide cells both constants were a median 2% above those of a method in VASP, whose static constant erred by about 25% against measured oxides. That one was 1.6 to 1.8 times too high for five of nine films with much La or Zr, and only 0.4 to 0.6 of the four highest measured constants, those of Nb₂O₅, SrTa₂O₆, LaLuO₃ and a bismuth borate.", "electronic_dielectric_constant": 3.67, "static_dielectric_constant": 12.3, "mean_born_charges_e": {"La": 3.99, "N": -2.39, "O": -2.06, "Si": 3.15}}, "run_times": ["r²SCAN+rVV10 relaxation, perturbation theory with a field and Allen–Feldman sums in our DFT code (103 atoms): 478 s on 16 vCPUs (AMD EPYC)."]}